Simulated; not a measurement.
{"step": "CH2CCHNH2* → CH2CCHNH* + H*", "face": "θ-CuAl₂(101)", "about": "Part of a network of reactions for the thermal atomic layer deposition of CuAl2 on itself. The slab was cut from the crystal at rev-vdW-DF2's lattice (a = 6.044, c = 4.870 Å), and is 6.3 Å thick, with its lowest 42% of atoms held and Al and Cu outermost. In rev-vdW-DF2 its surface energy is 20% above that of the lowest face that was tried, (001), at chemical potentials midway between those of the film's equilibria with its two neighbouring solids. In rev-vdW-DF2's tests of this slab with Cl, CO and an adatom, a finer k-mesh than the energies' moved an energy of adsorption by up to 0.03 eV (2.5%), a wider cell (where the site was the same) by 0.01 eV (1.1%), and more held layers by 0.11 eV (10.4%), where the percentages are of those energies' mean size. By rev-vdW-DF2's static energies this ending would take up more Al even at the film's Al-poor limit, so a lone fragment here binds to a face that would probably be partly covered. The film is taken to be this form of the crystal, though it may grow in another, or be amorphous.", "method": "Plane-wave PAW DFT in our DFT code. rev-vdW-DF2 made the structures and vibrations, from starts that learned potentials proposed, and r²SCAN+rVV10, optB88-vdW and RPBE are single points on those structures. optB88-vdW is close kin to rev-vdW-DF2, so their agreement shows little, and RPBE has no dispersion, so it binds large fragments too weakly. A star marks what is adsorbed. Each fragment is alone in its cell on a clean face, where a film that grows is crowded and rough. Energies are electronic, with no zero-point energy unless they say so. The slab is Al48Cu24, with its lowest 30 atoms held, in a cell of 1.41 nm² by 22.5 Å, with a dipole correction. Its k-mesh is 2×2 shifted for structures and 3×3 shifted for energies, which are extrapolated from a Gaussian smearing of 0.2 eV. Each energy had a search for lower electronic states. rev-vdW-DF2's also tested for a magnet, and the other methods have spin only where it found one. Wavenumbers are with the slab held still, so by the reduced mass the stretch of a bond to one of its atoms is too low, by up to about half where that atom is much the lighter. Reactants and products are each at their lowest found, and apart, from runs that aren't among those timed here. Free molecules and solids were relaxed in rev-vdW-DF2 too, in cells and meshes of their own, and each method has one cutoff for them and the slab. Atoms count as bonded within 1.22 times the sum of their covalent radii plus 0.1 Å, and hollows of different stacking aren't told apart.", "search": "The learned potential PET-MAD began 18 scans and 40 guesses with the bonds half made, and refined the lowest, which it also tried at 24 other places. Another learned potential climbed from 32 copies of the lowest tops. DFT tried 2 of the lowest paths, and a lower one may exist. Moves between sites and conformers are taken to be faster than the step. One calculator jumped between all these structures, which is the likely cause of any warning on its trajectory's energy.", "known_errors": ["Against 15 barriers of small molecules on Ru, Rh, Ir and NiAl, derived from measurements (three are those of functionals that match molecular beams, one of them RPBE), the mean absolute error was 0.41 eV (46% of the mean size) in rev-vdW-DF2, 0.50 (55%) in r²SCAN+rVV10, 0.35 (39%) in optB88-vdW and 0.16 (18%) in RPBE. On average rev-vdW-DF2 put the 7 from the gas 0.56 eV (77%) too low, the 5 splittings on the surface 0.29 eV (31%) too low and the 3 recombinations 0.28 eV (22%) too high. In rev-vdW-DF2, 29 differences between them of over 0.2 eV (0.87 on average) were 58% off, and 86% had the right sign. So rev-vdW-DF2 missed our pass mark (0.2 eV and 25%, with differences under 50% off and 85% right in sign). RPBE met it. Trends between faces are barely tested. No measured case had a halogen, a precursor or a large ligand, or was on Mo or a silicide.", "A random 162 steps were searched again on PET-MAD alone, about three times as hard and from another seed. In rev-vdW-DF2 its top was over 0.1 eV lower (about 14% of a typical barrier) in 24, and that much higher in 11. Only 10 of the lower ones were converged saddles that lead to the products, and those were at most 0.5 eV lower.", "As a test of the program alone, VASP made r²SCAN+rVV10 single points on the same structures for 1099 steps of smaller fragments without spin. Its barriers differed from our DFT code's by a mean 0.004 eV (0.6% of their mean size), and by at most 0.03."], "outcome": "The top is a saddle that was converged on DFT's forces, with a negative curvature along its mode. DFT relaxations from its two sides gave the structures before and after it. Those could stop at 0.05 eV/Å, so either may be a shelf and no true minimum.", "top_above_the_reactants_eV": {"rev-vdW-DF2": 0.82, "r²SCAN+rVV10": 1.02, "optB88-vdW": 0.84, "RPBE": 0.86, "range": "0.20 eV, 23% of their mean size (0.20 eV without RPBE)"}, "top_above_the_free_molecule_eV": {"rev-vdW-DF2": -1.38, "r²SCAN+rVV10": -1.63, "optB88-vdW": -1.35, "RPBE": -0.27, "range": "1.36 eV, 117% of their mean size (0.28 eV without RPBE)", "signs": "agree"}, "reaction_energy_eV": {"rev-vdW-DF2": -0.36, "r²SCAN+rVV10": -0.36, "optB88-vdW": -0.4, "RPBE": -0.39, "range": "0.04 eV, 11% of their mean size (0.04 eV without RPBE)", "signs": "agree"}, "rates": {"about": "By transition-state theory, at kT/h over the highest in free energy of the top and the two sides, with no tunnelling, diffusion or count of equivalent paths. Where two fragments meet, a constant is per site, and is to be multiplied by both coverages. The adsorbate's atoms vibrate harmonically on a rigid slab, with imaginary modes and those under 50 cm⁻¹ raised to that, which understates the entropy of what is loosely bound.", "°C": [200, 300, 400], "forward": {"rev-vdW-DF2_zero_point_change_to_the_top_eV": -0.23, "rev-vdW-DF2_prefactor_over_the_top_at_300_°C_per_s": "6.4e+12", "log10_rate_constant_per_s": {"rev-vdW-DF2": [6.5, 7.6, 8.5], "r²SCAN+rVV10": [4.3, 5.9, 7.0], "optB88-vdW": [6.3, 7.5, 8.3], "RPBE": [6.1, 7.3, 8.2], "range": [2.2, 1.7, 1.5], "range_without_RPBE": [2.2, 1.7, 1.5]}}, "backward": {"rev-vdW-DF2_zero_point_change_to_the_top_eV": -0.07, "rev-vdW-DF2_prefactor_over_the_top_at_300_°C_per_s": "6.2e+12", "log10_rate_constant_per_s": {"rev-vdW-DF2": [0.9, 3.1, 4.5], "r²SCAN+rVV10": [-1.2, 1.3, 3.0], "optB88-vdW": [0.3, 2.5, 4.1], "RPBE": [0.2, 2.4, 4.0], "range": [2.1, 1.8, 1.5], "range_without_RPBE": [2.1, 1.8, 1.5]}}, "from_the_gas": {"about": "Of an ideal gas that is trapped at every collision, and then either leaves or takes this step, on 15 sites a nm².", "collisions_per_site_and_s_at_10_Pa": [11000.0, 9900.0, 9100.0], "log10_chance_per_collision": {"rev-vdW-DF2": [0.0, 0.0, 0.0], "r²SCAN+rVV10": [0.0, 0.0, 0.0], "optB88-vdW": [0.0, 0.0, 0.0], "RPBE": [-1.7, -2.4, -2.9], "range": [1.7, 2.4, 2.9], "range_without_RPBE": [0.0, 0.0, 0.0]}}}, "in_rev-vdW-DF2": {"apart": {"CH2CCHNH2*": "C to 1 Al; C to 1 Al and 1 Cu; C to 1 Cu; N to 1 Al", "CH2CCHNH*": "C to 1 Al; C to 1 Al and 1 Cu; N to 1 Al", "H*": "H to 1 Al and 1 Cu"}, "along_the_path": {"before": {"eV_against_the_top_on_the_structures_mesh": -0.8, "parting_N7–H9_Å": 1.03, "bonded": "C to 1 Al; C to 1 Al and 1 Cu; C to 1 Cu; N to 1 Al"}, "top": {"eV_against_the_top_on_the_structures_mesh": 0.0, "parting_N7–H9_Å": 1.52, "bonded": "C to 1 Al; C to 1 Al and 1 Cu; N to 1 Al; H to 1 Cu"}, "after": {"eV_against_the_top_on_the_structures_mesh": -0.99, "parting_N7–H9_Å": 3.9, "bonded": "C to 1 Al; C to 1 Al and 1 Cu; N to 1 Al; H to 1 Al and 1 Cu"}}, "at_the_top": {"bonds_to_the_slab_Å": {"C1–Al(s)": [2.02], "C4–Al(s)": [2.06], "C4–Cu(s)": [2.14], "N7–Al(s)": [1.97], "H9–Cu(s)": [1.8]}, "own_bonds_Å": {"C1–H2": 1.11, "C1–H3": 1.1, "C1–C4": 1.51, "C4–C5": 1.37, "C5–H6": 1.1, "C5–N7": 1.4, "N7–H8": 1.02}, "bader_charge_e": -1.84, "bader_charges_e": {"C1": -0.61, "H2": 0.01, "H3": 0.0, "C4": -0.68, "C5": 0.32, "H6": 0.04, "N7": -1.31, "H8": 0.37, "H9": 0.04}, "work_function_eV": {"clean": 4.6, "with_it": 4.14}, "d_band_centre_of_the_bonded_atoms_when_clean_eV": -3.3, "largest_move_of_a_slab_atom_Å": 0.72, "wavenumbers_cm-1": "1139i 141 174 196 280 315 383 429 493 544 576 654 814 876 916 960 1022 1062 1098 1234 1253 1360 1481 2890 2953 2985 3397", "structure_Å": "C1 0.00 0.00 1.53; H2 1.10 0.05 1.64; H3 -0.43 -0.37 2.47; C4 -0.59 1.32 1.08; C5 -1.14 2.23 1.96; H6 -1.13 2.08 3.05; N7 -1.60 3.47 1.48; H8 -1.85 4.11 2.24; H9 -0.44 4.13 0.77; Al(s) -0.35 -1.20 -0.06; Al(s) 0.09 2.22 -0.64; Cu(s) -2.08 0.75 -0.35; Al(s) -2.88 3.37 -0.01; Cu(s) 1.00 4.55 -0.23"}}, "notes": ["No barrier was sought between the gas and its adsorbed state."], "run_times": ["a search for a fragment's poses with the learned potential PET-MAD (81 atoms): 654 s on 16 vCPUs (AMD EPYC).", "a search for a step's saddles with the learned potential PET-MAD (81 atoms): 688 s on 16 vCPUs (Intel Xeon).", "rev-vdW-DF2 search for a saddle and its ends in our DFT code, with the learned potential PET-MAD choosing the steps (81 atoms): 665 s on 16 vCPUs (AMD EPYC).", "rev-vdW-DF2 relaxation of a slab in our DFT code (72 atoms): 53 s on 16 vCPUs (Intel Xeon).", "rev-vdW-DF2 single point on a slab in our DFT code, with a search for lower electronic states, 3 runs (72 to 81 atoms): 18 to 316 s each on 16 vCPUs (AMD EPYC, Intel Xeon).", "r²SCAN+rVV10 single point on a slab in our DFT code, with a search for lower electronic states, 2 runs (72 to 81 atoms): 108 to 152 s each on 16 vCPUs (AMD EPYC, Intel Xeon).", "optB88-vdW single point on a slab in our DFT code, with a search for lower electronic states, 2 runs (72 to 81 atoms): 28 to 54 s each on 16 vCPUs (AMD EPYC).", "RPBE single point on a slab in our DFT code, with a search for lower electronic states, 2 runs (72 to 81 atoms): 21 to 41 s each on 16 vCPUs (AMD EPYC).", "searches for saddles and their ends with a learned potential, and not DFT (81 atoms): 16 s on one shared H100.", "rev-vdW-DF2 force constants of an adsorbate by finite differences in our DFT code, 2 runs (81 atoms): 400 to 967 s each on 16 vCPUs (AMD EPYC, Intel Xeon)."]}